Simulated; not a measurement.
{"formula": "Au2Be", "space_group": "I4/mmm", "property": "optical response and colour of a metal", "method": {"name": "r²SCAN", "program": "dft", "known_error": "In our tests on 21 metals, its reflectance near 633 nm missed the measured one by 4 percentage points in the median, but by 19 to 28 in copper, TiN and AuAl₂, and in an earlier test by 38 in VN."}, "notes": ["The spectrum is that of independent particles, without local fields or spin–orbit coupling. The free electrons' damping isn't calculated, but taken as 0.1 eV. The transitions between bands are smeared by 0.1 eV, and their lifetimes, which would smooth peaks and dips, are left out.", "A reflectance is a flat surface's at normal incidence, and the colour is that of its mirror reflection in daylight. They and ε are means over polarisations. The film is free-standing and has that mean ε, and the sunlight is AM1.5G. The sphere is far smaller than the wavelength, and a value for a range is a mean over photon energy.", "r²SCAN puts the filled d bands of Au too high, so any transitions from them begin too low, in a true metal by some tenths of an eV.", "The lowest plasmon is taken as the first energy at which ε₁ rises through zero with an ε₂ under 2, or under 5 if that zero is sharp. The strongest peak of energy loss can lie far higher. Over 8 eV ε₁ often grazes zero, so the plasmon can be many eV wide, and another zero could have counted. Its energy hasn't been tested against measurement."], "caution": "The crystal's structure or ground state is in some doubt; see the notes after the results.", "structure": {"cell": {"a": 2.899, "c": 10.239}, "sites": [["Au", "4e", 0, 0, 0.3582], ["Be", "2a", 0, 0, 0]], "relaxed_in": "r²SCAN", "starting_structure": "a calculated one from the Materials Project"}, "values": {"unscreened_plasma_energy_of_free_electrons_eV": 8.67, "least_unscreened_plasma_energy_over_polarisations_eV": 8.57, "polarisation_of_plasmon_and_onset": "none, as they are those of the mean ε", "lowest_plasmon_eV": 13.7, "interband_onset_eV": null, "reflectance_percent": {"450 nm": 58, "550 nm": 84, "633 nm": 89, "650 nm": 90}, "permittivity_at_633_nm": {"ε1": -19, "ε2": 5.0}, "interband_ε2": {"0.5 eV": 44, "0.75 eV": 36, "1 eV": 32, "1.25 eV": 20, "1.5 eV": 9.1, "2 eV": 3.9, "3 eV": 5.3, "5 eV": 6.2}, "plasmonic_quality_−ε1/ε2_at_633_nm": 3.8, "colour_CIELAB": {"L*": 93, "a*": -2, "b*": 19, "C*": 19}, "sunlight_absorbed_by_an_opaque_piece_percent": 17, "daylight_through_a_10_nm_film_percent": 46, "width_of_hyperbolic_range_eV": 0.0, "absorption_of_a_small_sphere_in_water_um2_per_um3": {"400 to 700 nm": 30, "700 to 1350 nm": 1.2}, "mean_interband_ε2_from_800_to_2500_nm": 28}, "ground_state": {"method": "r²SCAN", "program": "dft", "energy_above_hull_meV_per_atom": 0, "magnetic_order": "none"}, "notes_on_the_results": {"notes": ["The free electrons' plasma energy is 8.67 eV (8.6 across c and 8.9 along c). The mean ε₁ first rises through zero at 3.82 eV, but with an ε₂ of 5.8 that is too damped to count as a plasmon. The lowest zero that is sharp, or has little loss, is the plasmon at 13.70 eV.", "Up to 8 eV, the mean ε₂ of the transitions between bands has a local peak of 6.8 at 4.5 eV. It is already over 1 at 0.3 eV, the lowest energy that is looked at, so no onset is given. A clear window, in which it stays under 1 just above the plasmon, is looked for only where the plasmon lies under 5 eV.", "At 633 nm, depending on the polarisation, it reflects 88% across c and 92% along c, a contrast of 4 points.", "The absorption of a small sphere of it in water has no strong, clear peak between 0.5 and 5 eV, but rises to 69 μm² per μm³ by 5 eV. The sphere's plasmon needs ε₁ near −3.5 and a small ε₂.", "From 3.64 eV to 4.49 eV, ε₁ is negative for one polarisation and positive for another, and that is the widest of several such stretches. But to count as hyperbolic it has to be larger in size than ε₂ in both, and no such range is 0.05 eV wide. Within that stretch it comes nearest at 3.94 eV, where ε is 1.1 + 6.4i across c and −1.3 + 5.7i along c.", "The remaining notes are on the crystal's structure and ground state.", "Learned potentials relaxed some other structures of this formula and put them higher, and DFT didn't calculate them, so one may still be lower."]}, "run_times": {"this_property": ["r²SCAN single point with independent-particle optics (3 atoms, 1,728 k-points, 15 empty bands): 1.9 min on 4 vCPUs (AMD EPYC)."]}}